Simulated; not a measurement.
{"formula": "Si2CN4", "space_group": "Aea2", "property": "a dopant's or impurity's charge states, levels and formation energy", "of": {"defect": "Pd on Si's site"}, "series": ["Guests on Si's site in Si2CN4 (Aea2)", "Pd on Si's site in different crystals"], "results": {"r²SCAN": {"method": {"name": "r²SCAN supercell at one k-point, searched from several starting structures in PBEsol, corrected for its size, and set against HSE06's band edges, with the energies of the states that are stable or nearly so from a larger supercell of 168 atoms", "program": "VASP 6.6.1 for the supercells and the alignment of the band edges, and our DFT code for the host's permittivities, gap in HSE06 and competing phases, with our own scripts for the search, the relaxations and the size correction", "known_error": "As it's run here, against 33 measured levels of 4d and 5d metals on a site (21 in Si or Ge), this method was 0.18 eV off on average, or 14% of the gap (35% at worst), and mostly too high, where guessing mid-gap is 26% off. Any that it didn't find in the gap (5) count as at its edge. That passed our mark. The tests of the method as it's run here weren't blind: the calculation, and our rules for which values count, were refined after results on those cases had been seen, though nothing was fitted to them. Formation energies were checked only for 8 interstitial 3d metals in Si, and were 0.43 eV (16%) from measured ones on average, and mostly too low.", "formation_energies": "They are VASP's, all shifted by under 0.01 eV, which is our DFT code's difference from it on single points at a charge of −1, each with its own elements. That is because VASP's PAW files here are lighter. At a charge of −4 the shifted energy still lies about 0.11 eV above our DFT code's."}, "values": {"host_band_gap_in_HSE06_eV": 5.77, "stable_charges": [1, 0, -1, -2, -3, -4], "further_charges_may_be_stable": true, "transition_levels": [{"charges": "+1/0", "above_valence_band_eV": 0.74, "below_conduction_band_eV": 5.04}, {"charges": "0/-1", "above_valence_band_eV": 1.85, "below_conduction_band_eV": 3.92}, {"charges": "-1/-2", "above_valence_band_eV": 3.27, "below_conduction_band_eV": 2.5}, {"charges": "-2/-3", "above_valence_band_eV": 4.7, "below_conduction_band_eV": 1.08}, {"charges": "-3/-4", "above_valence_band_eV": 5.77, "below_conduction_band_eV": 0.0}], "formation_energy_with_fermi_level_at_valence_band_top_eV": {"+1": 4.45, "0": 5.18, "-1": 7.03, "-2": 10.3, "-3": 15.0, "-4": 20.77}, "formation_energy_with_fermi_level_in_mid_gap_eV": 4.15, "growth_for_these_energies": {"chemical_potentials_from_elements_at_0_K_eV": {"Pd": 0.0, "Si": -2.98}, "in_equilibrium_with": ["the phases into which the crystal would decompose, in its place", "elemental Pd", "solid Si₃N₄ from the Materials Project"]}, "unpaired_electrons": {"+1": 1, "0": 0, "-1": 1, "-2": 2, "-3": 1, "-4": 0}, "capture_of_a_carrier": {"charge_before": -2, "captures": "hole", "zero_phonon_line_eV": 3.27, "relaxation_energy_eV": 0.62, "mean_phonon_energy_meV": 93, "huang_rhys_factor": null, "classical_barrier_to_nonradiative_capture_eV": 2.8, "emission_peak_if_radiative_eV": 2.65, "emission_width_at_300_K_eV": 0.58}}, "bader_charges": {"method": "Bader's partition of r²SCAN's density in our DFT code, on VASP's structures and spins, in units of e. They are usually much smaller than formal charges.", "by_the_cell's_charge": {"+2": {"guest": 1.19, "atom_that_it_replaces": 3.25, "nearest_neighbours": [{"element": "N", "count": 4, "mean_charge": -1.61, "in_the_perfect_crystal": -2.26}]}, "+1": {"guest": 1.16, "atom_that_it_replaces": 3.25, "nearest_neighbours": [{"element": "N", "count": 4, "mean_charge": -1.64, "in_the_perfect_crystal": -2.26}]}, "0": {"guest": 1.12, "atom_that_it_replaces": 3.25, "nearest_neighbours": [{"element": "N", "count": 4, "mean_charge": -1.74, "in_the_perfect_crystal": -2.26}]}, "−1": {"guest": 1.01, "atom_that_it_replaces": 3.25, "nearest_neighbours": [{"element": "N", "count": 4, "mean_charge": -1.85, "in_the_perfect_crystal": -2.26}]}, "−2": {"guest": 0.82, "atom_that_it_replaces": 3.25, "nearest_neighbours": [{"element": "N", "count": 4, "mean_charge": -1.96, "in_the_perfect_crystal": -2.26}]}, "−3": {"guest": 0.47, "atom_that_it_replaces": 3.25, "nearest_neighbours": [{"element": "C", "count": 1, "mean_charge": 1.62, "in_the_perfect_crystal": 1.94}, {"element": "N", "count": 3, "mean_charge": -1.93, "in_the_perfect_crystal": -2.21}]}, "−4": {"guest": -0.07, "atom_that_it_replaces": 3.25, "nearest_neighbours": [{"element": "Si", "count": 1, "mean_charge": 3.06, "in_the_perfect_crystal": 3.25}, {"element": "N", "count": 3, "mean_charge": -1.96, "in_the_perfect_crystal": -2.21}]}}}, "second_code": {"method": "Our DFT code repeated the stable states in r²SCAN as single points on VASP's structures and spins, with its own PAW files and its own energies of the elements. It then searched each for a lower electronic state, with the spin free and the atoms held. The structures, the band edges, any change in a larger supercell and any hydrogen-like estimate are taken from the first calculation, so those aren't checked.", "levels_above_valence_band": {"(+1/0)": {"VASP_eV": 0.74, "dft_eV": 0.74, "difference_as_percent_of_the_gap": 0.1}, "(0/−1)": {"VASP_eV": 1.85, "dft_eV": 1.82, "difference_as_percent_of_the_gap": -0.4}, "(−1/−2)": {"VASP_eV": 3.27, "dft_eV": 3.22, "difference_as_percent_of_the_gap": -0.9}, "(−2/−3)": {"VASP_eV": 4.7, "dft_eV": 4.69, "difference_as_percent_of_the_gap": -0.2}, "(−3/−4)": {"VASP_eV": 5.77, "dft_eV": 5.72, "difference_as_percent_of_the_gap": -0.9}}, "formation_energy_from_the_elements_in_mid_gap": {"VASP_eV": 7.12, "dft_eV": 7.12, "difference_as_percent": 0.0}, "search_by_charge": {"+2": "It found no state more than 0.05 eV lower.", "+1": "It found no state more than 0.05 eV lower.", "0": "It found no state more than 0.05 eV lower.", "−1": "It found no state more than 0.05 eV lower.", "−2": "It found no state more than 0.05 eV lower.", "−3": "It found no state more than 0.05 eV lower.", "−4": "It found no state more than 0.05 eV lower."}}, "g0w0": {"method": "Our DFT code ran G₀W₀ from r²SCAN, without spin–orbit coupling, on the host's own cell, with a k-mesh of 3×3×3, and on the defect's closed shells, with the supercell's 84 sites and one k-point. A closed shell's quasiparticle gives the level with the atoms held, and our own code corrects that for the cell's size, taking its charge as a point. VASP's energy of the relaxation that follows is added where an electron leaves, and subtracted where one arrives. A level that takes several electrons at once is the mean of its steps. These levels weren't converged in the cell's size or checked against measurements, and a d or f level can depend strongly on the functional from which G₀W₀ starts.", "host's_gap_eV": 7.07, "levels": {"(+1/0)": {"r²SCAN's_level_as_percent_of_HSE06's_gap": 13, "doubt": "Our DFT code warned of this quasiparticle, or it mixes several of r²SCAN's orbitals.", "G₀W₀'s_level_above_its_valence_band_eV": 1.18, "as_percent_of_its_gap": 17, "steps": [{"from_charge": 0, "to_charge": 1, "G₀W₀'s_level_with_the_atoms_held_eV": 0.78, "r²SCAN's_relaxation_energy_eV": 0.39, "change_in_a_larger_supercell_eV": 0.01}]}, "(0/−1)": {"r²SCAN's_level_as_percent_of_HSE06's_gap": 32, "G₀W₀'s_level_above_its_valence_band_eV": 2.17, "as_percent_of_its_gap": 31, "steps": [{"from_charge": 0, "to_charge": -1, "G₀W₀'s_level_with_the_atoms_held_eV": 2.76, "r²SCAN's_relaxation_energy_eV": 0.59}]}, "(−3/−4)": {"r²SCAN's_level_as_percent_of_HSE06's_gap": 100, "G₀W₀'s_level_above_its_valence_band_eV": 6.45, "as_percent_of_its_gap": 91, "steps": [{"from_charge": -4, "to_charge": -3, "G₀W₀'s_level_with_the_atoms_held_eV": 4.61, "r²SCAN's_relaxation_energy_eV": 1.84}]}}}}, "HSE06": {"method": {"name": "HSE06 supercell at one k-point, with the atoms relaxed from where r²SCAN left them after a search in PBEsol, and also from where the other hybrid did, and corrected for its size, with r²SCAN's changes of energy in a larger supercell of 168 atoms", "program": "Our DFT code, after the semilocal runs in VASP 6.6.1, with our own scripts for the search, the relaxations and the size correction", "known_error": "As it's run here, against 33 measured levels of 4d and 5d metals on a site (21 in Si or Ge), this method was 0.12 eV off on average, or 10% of the gap (32% at worst), and mostly too high, where guessing mid-gap is 26% off. Any that it didn't find in the gap (6) count as at its edge. That passed our mark. The tests of the method as it's run here weren't blind: the calculation, and our rules for which values count, were refined after results on those cases had been seen, though nothing was fitted to them."}, "values": {"host_band_gap_eV": 5.78, "stable_charges": [1, 0, -1, -2, -3, -4], "transition_levels": [{"charges": "+1/0", "above_valence_band_eV": 0.36, "below_conduction_band_eV": 5.42}, {"charges": "0/-1", "above_valence_band_eV": 1.54, "below_conduction_band_eV": 4.24}, {"charges": "-1/-2", "above_valence_band_eV": 3.02, "below_conduction_band_eV": 2.76}, {"charges": "-2/-3", "above_valence_band_eV": 4.59, "below_conduction_band_eV": 1.19}, {"charges": "-3/-4", "above_valence_band_eV": 5.76, "below_conduction_band_eV": 0.03}], "capture_of_a_carrier": {"charge_before": -2, "captures": "hole", "zero_phonon_line_eV": 3.02, "relaxation_energy_eV": 0.72, "mean_phonon_energy_meV": 96, "huang_rhys_factor": null, "classical_barrier_to_nonradiative_capture_eV": 1.84, "emission_peak_if_radiative_eV": 2.3, "emission_width_at_300_K_eV": 0.64}}, "second_code": {"method": "For a random sample, VASP repeated this study in HSE06 with its own PAW files, from the same structures of r²SCAN's, which it relaxed. It shares the host's gap, the step from the supercell's k-point to the valence-band top, the permittivity and r²SCAN's changes in a larger supercell. It tried only the spins that r²SCAN had, and made no search for a lower state.", "levels_above_valence_band": {"(+1/0)": {"dft_eV": 0.36, "VASP_eV": 0.36, "difference_as_percent_of_the_gap": 0.0}, "(0/−1)": {"dft_eV": 1.54, "VASP_eV": 1.54, "difference_as_percent_of_the_gap": 0.0}, "(−1/−2)": {"dft_eV": 3.02, "VASP_eV": 3.05, "difference_as_percent_of_the_gap": 0.4}, "(−2/−3)": {"dft_eV": 4.59, "VASP_eV": 4.62, "difference_as_percent_of_the_gap": 0.6}}, "differences": "The charges that come out stable in the supercell, before any doubt of them, are +1, 0, −1, −2, −3, −4 in our DFT code, but +1, 0, −1, −2, −3 in VASP.", "formation_energy_from_the_elements_in_mid_gap": {"dft_eV": 7.04, "VASP_eV": 7.1, "difference_as_percent": 0.8}}}, "DD-RSH-CAM": {"method": {"name": "DD-RSH-CAM supercell at one k-point, with the atoms relaxed from where r²SCAN left them after a search in PBEsol, and also from where the other hybrid did, and corrected for its size, with r²SCAN's changes of energy in a larger supercell of 168 atoms", "program": "Our DFT code, after the semilocal runs in VASP 6.6.1, with our own scripts for the search, the relaxations and the size correction", "known_error": "As it's run here, against 31 measured levels of 4d and 5d metals on a site (21 in Si or Ge), this method was 0.17 eV off on average, or 13% of the gap (32% at worst), and mostly too high, where guessing mid-gap is 25% off. Any that it didn't find in the gap (6) count as at its edge. That passed our mark. It gave no value for 2 more. The tests of the method as it's run here weren't blind: the calculation, and our rules for which values count, were refined after results on those cases had been seen, though nothing was fitted to them."}, "values": {"host_band_gap_eV": 7.46, "stable_charges": [2, 1, 0, -1, -2, -3, -4], "transition_levels": [{"charges": "+2/+1", "above_valence_band_eV": 0.84, "below_conduction_band_eV": 6.62}, {"charges": "+1/0", "above_valence_band_eV": 1.15, "below_conduction_band_eV": 6.31}, {"charges": "0/-1", "above_valence_band_eV": 2.02, "below_conduction_band_eV": 5.44}, {"charges": "-1/-2", "above_valence_band_eV": 3.43, "below_conduction_band_eV": 4.03}, {"charges": "-2/-3", "above_valence_band_eV": 5.66, "below_conduction_band_eV": 1.8}, {"charges": "-3/-4", "above_valence_band_eV": 7.24, "below_conduction_band_eV": 0.22}], "capture_of_a_carrier": {"charge_before": -1, "captures": "electron", "zero_phonon_line_eV": 4.03, "relaxation_energy_eV": 0.97, "mean_phonon_energy_meV": 104, "huang_rhys_factor": null, "classical_barrier_to_nonradiative_capture_eV": 2.41, "emission_peak_if_radiative_eV": 3.06, "emission_width_at_300_K_eV": 0.76}}, "second_code": {"method": "For a random sample, VASP repeated this study in DD-RSH-CAM with its own PAW files, from the same structures of r²SCAN's, which it relaxed. It shares the host's gap, the step from the supercell's k-point to the valence-band top, the permittivity and r²SCAN's changes in a larger supercell. It tried only the spins that r²SCAN had, and made no search for a lower state.", "levels_above_valence_band": {"(+1/0)": {"dft_eV": 1.15, "VASP_eV": 1.17, "difference_as_percent_of_the_gap": 0.3}, "(0/−1)": {"dft_eV": 2.02, "VASP_eV": 2.02, "difference_as_percent_of_the_gap": 0.0}, "(−1/−2)": {"dft_eV": 3.43, "VASP_eV": 3.44, "difference_as_percent_of_the_gap": 0.2}, "(−2/−3)": {"dft_eV": 5.66, "VASP_eV": 5.65, "difference_as_percent_of_the_gap": -0.1}, "(−3/−4)": {"dft_eV": 7.24, "VASP_eV": 7.3, "difference_as_percent_of_the_gap": 0.8}}, "differences": "The charges that come out stable in the supercell, before any doubt of them, are +2, +1, 0, −1, −2, −3, −4 in our DFT code, but +1, 0, −1, −2, −3, −4 in VASP."}}}, "agreement": "The functionals r²SCAN, HSE06 and DD-RSH-CAM agree that this defect can turn positive (a donor level) or negative (an acceptor level), but not on its charges: in r²SCAN and HSE06 it is stable at a charge of +1, 0, −1, −2, −3 and −4; in DD-RSH-CAM at +2, +1, 0, −1, −2, −3 and −4. A level counts here however deep it is, and needn't dope the crystal. In r²SCAN a state at a disputed charge isn't counted, so that difference may not be real. Further charges may be stable in r²SCAN. Of the levels that can be compared, (−1/−2) differs most: r²SCAN, HSE06 and DD-RSH-CAM put it 57%, 52% and 46% of the way up their gaps, and differ by 11% of the gap. These results aren't independent: the hybrids start from r²SCAN's structures and spins, or from each other's, and try no other charge, and r²SCAN takes HSE06's band edges.", "formation_energy_from_the_elements_in_mid_gap": {"about": "The guest comes from its element at 0 K, and any atom that it replaces returns to its own, so no compound limits their chemical potentials. The Fermi level is in the middle of HSE06's gap, and each method has its own lowest charge there. The elements have r²SCAN's structures and magnetic orders in each method, but for weak moments and moves worth under 0.05 eV, and any change that r²SCAN found in a larger supercell is added in each. Unless it's noted otherwise, the r²SCAN and rev-vdW-DF2 values are VASP's, shifted by our DFT code's difference from it on single points in r²SCAN. The HSE06 value comes from the same code and supercells as its levels, with no dispersion forces. The rev-vdW-DF2 value comes from single points in VASP on r²SCAN's structures and spins, at each charge within 0.5 eV of the lowest in r²SCAN. HSE06's and rev-vdW-DF2's formation energies haven't been checked against measurements. HSE06's value rests on elemental Pd, and a hybrid is poorly suited to a metal with partly filled d bands.", "r²SCAN": {"program": "VASP, shifted towards our DFT code", "charge": -1, "energy_eV": 7.12}, "HSE06": {"program": "our DFT code", "charge": -1, "energy_eV": 7.04, "by_charge_with_fermi_level_at_valence_band_top_eV": {"+1": 8.03, "0": 8.39, "−1": 9.93, "−2": 12.96, "−3": 17.54, "−4": 23.3}}, "rev-vdW-DF2": {"program": "VASP, shifted towards our DFT code", "charge": -1, "energy_eV": 6.78}, "agreement": {"on_the_sign": "they agree", "spread_eV": 0.34, "spread_as_percent_of_the_mean_size": 5}}, "explaining_quantities": {"about": "These are for the first supercell, and the charges that came out stable, except those whose energy is only an estimate. Each functional relaxes from the last one's structure, and stops once it's predicted to gain under 8 meV more (16 in r²SCAN, after its first step), so distances may be a few hundredths of an Å off its own minimum, or still the last one's. One k-point can split bonds that should be equal, by as much as 6% for a soft centre in a narrow gap, and so a splitting of that size doesn't show a real distortion. A guest's move off its site may be false too. Orbitals are Kohn–Sham ones at the supercell's one k-point, which misses the band edges, and count from that functional's own valence-band top with no correction for the cell's charge, so they aren't transition levels. The nearest atoms needn't all be bonded.", "host_band_edges_on_r²SCAN's_structure_with_the_mean_potentials_aligned": {"r²SCAN": {"valence_band_top_eV": 0.0, "conduction_band_bottom_eV": 4.94}, "HSE06": {"valence_band_top_eV": -0.61, "conduction_band_bottom_eV": 5.17}}, "host_static_permittivity_in_r²SCAN_principal_values": [5.0, 5.1, 8.9], "r²SCAN": {"moments_and_shares": "within VASP's atomic spheres", "nearest_atoms_of_the_replaced_atom_Å": {"N": [1.69, 1.72, 1.73, 1.73]}, "by_charge": {"+2": {"is_settled": false, "nearest_atoms_Å": {"N": [1.95, 1.96, 1.98, 1.99]}, "guest_off_its_site_Å": 0.36, "largest_move_of_a_host_atom_Å": 0.83, "the_cell's_moment_μB": 0, "highest_filled_orbital": {"eV": -0.06, "percent_on_the_guest": 2}, "lowest_empty_orbital": {"eV": 0.05, "percent_on_the_guest": 19}}, "+1": {"nearest_atoms_Å": {"N": [1.96, 1.96, 2.0, 2.0]}, "guest_off_its_site_Å": 0.37, "largest_move_of_a_host_atom_Å": 0.88, "the_cell's_moment_μB": 1, "moment_on_the_guest_μB": 0.18, "highest_filled_orbital": {"eV": -0.04, "percent_on_the_guest": 3}, "lowest_empty_orbital": {"eV": 0.4, "percent_on_the_guest": 27}}, "0": {"nearest_atoms_Å": {"N": [2.0, 2.0, 2.01, 2.02]}, "guest_off_its_site_Å": 0.42, "largest_move_of_a_host_atom_Å": 1.01, "the_cell's_moment_μB": 0, "highest_filled_orbital": {"eV": 0.29, "percent_on_the_guest": 22}, "lowest_empty_orbital": {"eV": 1.05, "percent_on_the_guest": 50}}, "-1": {"nearest_atoms_Å": {"N": [2.01, 2.04, 2.05, 2.13]}, "guest_off_its_site_Å": 0.49, "largest_move_of_a_host_atom_Å": 1.06, "the_cell's_moment_μB": 1, "moment_on_the_guest_μB": 0.51, "highest_filled_orbital": {"eV": 0.96, "percent_on_the_guest": 47}, "lowest_empty_orbital": {"eV": 2.03, "percent_on_the_guest": 62}}, "-2": {"nearest_atoms_Å": {"N": [2.09, 2.12, 2.15, 2.17]}, "guest_off_its_site_Å": 0.59, "largest_move_of_a_host_atom_Å": 1.32, "the_cell's_moment_μB": 2, "moment_on_the_guest_μB": 1.17, "highest_filled_orbital": {"eV": 1.8, "percent_on_the_guest": 56}, "lowest_empty_orbital": {"eV": 2.72, "percent_on_the_guest": 74}}, "-3": {"nearest_atoms_Å": {"N": [2.1, 2.13, 2.23], "C": [2.41]}, "guest_off_its_site_Å": 0.86, "largest_move_of_a_host_atom_Å": 1.43, "the_cell's_moment_μB": 1, "moment_on_the_guest_μB": 0.67, "highest_filled_orbital": {"eV": 2.59, "percent_on_the_guest": 69}, "lowest_empty_orbital": {"eV": 3.85, "percent_on_the_guest": 77}}, "-4": {"nearest_atoms_Å": {"N": [2.06, 2.12, 2.48, 2.55], "Si": [2.28]}, "guest_off_its_site_Å": 0.65, "largest_move_of_a_host_atom_Å": 1.17, "the_cell's_moment_μB": 0, "highest_filled_orbital": {"eV": 2.23, "percent_on_the_guest": 69}, "lowest_empty_orbital": {"eV": 5.1, "percent_on_the_guest": 1}}}}, "HSE06": {"moments_and_shares": "Hirshfeld's and Voronoi's, in our DFT code", "nearest_atoms_of_the_replaced_atom_Å": {"N": [1.69, 1.72, 1.73, 1.73]}, "by_charge": {"+1": {"nearest_atoms_Å": {"N": [1.93, 1.94, 1.97, 1.98]}, "guest_off_its_site_Å": 0.36, "largest_move_of_a_host_atom_Å": 0.86, "the_cell's_moment_μB": 1, "moment_on_the_guest_μB": 0.15, "highest_filled_orbital": {"eV": -0.02, "percent_on_the_guest": 2}, "lowest_empty_orbital": {"eV": 1.08, "percent_on_the_guest": 16}}, "0": {"nearest_atoms_Å": {"N": [1.96, 1.97, 1.99, 1.99]}, "guest_off_its_site_Å": 0.39, "largest_move_of_a_host_atom_Å": 0.98, "the_cell's_moment_μB": 0, "highest_filled_orbital": {"eV": 0.24, "percent_on_the_guest": 10}, "lowest_empty_orbital": {"eV": 1.9, "percent_on_the_guest": 40}}, "-1": {"nearest_atoms_Å": {"N": [1.99, 2.02, 2.04, 2.1]}, "guest_off_its_site_Å": 0.47, "largest_move_of_a_host_atom_Å": 1.04, "the_cell's_moment_μB": 1, "moment_on_the_guest_μB": 0.55, "highest_filled_orbital": {"eV": 0.82, "percent_on_the_guest": 27}, "lowest_empty_orbital": {"eV": 3.0, "percent_on_the_guest": 51}}, "-2": {"nearest_atoms_Å": {"N": [2.08, 2.11, 2.13, 2.16]}, "guest_off_its_site_Å": 0.56, "largest_move_of_a_host_atom_Å": 1.29, "the_cell's_moment_μB": 2, "moment_on_the_guest_μB": 1.3, "highest_filled_orbital": {"eV": 1.59, "percent_on_the_guest": 39}, "lowest_empty_orbital": {"eV": 3.79, "percent_on_the_guest": 62}}, "-3": {"nearest_atoms_Å": {"N": [2.09, 2.14, 2.23], "C": [2.49]}, "guest_off_its_site_Å": 0.83, "largest_move_of_a_host_atom_Å": 1.41, "the_cell's_moment_μB": 1, "moment_on_the_guest_μB": 0.73, "highest_filled_orbital": {"eV": 2.52, "percent_on_the_guest": 52}, "lowest_empty_orbital": {"eV": 5.2, "percent_on_the_guest": 62}}, "-4": {"nearest_atoms_Å": {"N": [2.05, 2.11, 2.51], "Si": [2.27]}, "guest_off_its_site_Å": 0.66, "largest_move_of_a_host_atom_Å": 1.14, "the_cell's_moment_μB": 0, "highest_filled_orbital": {"eV": 2.22, "percent_on_the_guest": 50}, "lowest_empty_orbital": {"eV": 5.98, "percent_on_the_guest": 0}}}}, "DD-RSH-CAM": {"moments_and_shares": "Hirshfeld's and Voronoi's, in our DFT code", "nearest_atoms_of_the_replaced_atom_Å": {"N": [1.69, 1.72, 1.73, 1.73]}, "by_charge": {"+2": {"nearest_atoms_Å": {"N": [1.94, 2.0, 2.03, 2.11]}, "guest_off_its_site_Å": 0.48, "largest_move_of_a_host_atom_Å": 1.04, "the_cell's_moment_μB": 0, "moment_on_the_guest_μB": 0.57, "highest_filled_orbital": {"eV": -0.03, "percent_on_the_guest": 1}, "lowest_empty_orbital": {"eV": 2.73, "percent_on_the_guest": 13}}, "+1": {"nearest_atoms_Å": {"N": [1.93, 1.95, 1.96, 1.98]}, "guest_off_its_site_Å": 0.37, "largest_move_of_a_host_atom_Å": 0.96, "the_cell's_moment_μB": 1, "moment_on_the_guest_μB": 0.06, "highest_filled_orbital": {"eV": 0.0, "percent_on_the_guest": 3}, "lowest_empty_orbital": {"eV": 3.01, "percent_on_the_guest": 23}}, "0": {"nearest_atoms_Å": {"N": [1.94, 1.95, 1.96, 1.98]}, "guest_off_its_site_Å": 0.36, "largest_move_of_a_host_atom_Å": 0.99, "the_cell's_moment_μB": 0, "highest_filled_orbital": {"eV": 0.21, "percent_on_the_guest": 6}, "lowest_empty_orbital": {"eV": 3.4, "percent_on_the_guest": 42}}, "-1": {"nearest_atoms_Å": {"N": [1.96, 2.01, 2.05, 2.07]}, "guest_off_its_site_Å": 0.45, "largest_move_of_a_host_atom_Å": 1.04, "the_cell's_moment_μB": 1, "moment_on_the_guest_μB": 0.6, "highest_filled_orbital": {"eV": 0.61, "percent_on_the_guest": 14}, "lowest_empty_orbital": {"eV": 4.46, "percent_on_the_guest": 49}}, "-2": {"nearest_atoms_Å": {"N": [2.09, 2.13, 2.13, 2.15]}, "guest_off_its_site_Å": 0.51, "largest_move_of_a_host_atom_Å": 1.27, "the_cell's_moment_μB": 2, "moment_on_the_guest_μB": 1.45, "highest_filled_orbital": {"eV": 1.12, "percent_on_the_guest": 27}, "lowest_empty_orbital": {"eV": 5.95, "percent_on_the_guest": 66}}, "-3": {"nearest_atoms_Å": {"N": [2.11, 2.16, 2.26], "C": [2.59]}, "guest_off_its_site_Å": 0.78, "largest_move_of_a_host_atom_Å": 1.42, "the_cell's_moment_μB": 1, "moment_on_the_guest_μB": 0.81, "highest_filled_orbital": {"eV": 2.23, "percent_on_the_guest": 61}, "lowest_empty_orbital": {"eV": 7.45, "percent_on_the_guest": 52}}, "-4": {"nearest_atoms_Å": {"N": [2.05, 2.1, 2.59], "Si": [2.25]}, "guest_off_its_site_Å": 0.67, "largest_move_of_a_host_atom_Å": 1.1, "the_cell's_moment_μB": 0, "highest_filled_orbital": {"eV": 2.35, "percent_on_the_guest": 50}, "lowest_empty_orbital": {"eV": 7.65, "percent_on_the_guest": 0}}}}}, "structure": {"host": {"relaxed_in": "r²SCAN", "relaxed_by": "our DFT code", "cell": {"a": 5.467, "b": 13.926, "c": 4.85}, "sites": [["Si", "8b", 0.097, 0.2023, 0], ["C", "4a", 0, 0, 0.0491], ["N", "8b", 0.0282, 0.0856, 0.0553], ["N", "8b", 0.1257, 0.228, 0.6543]], "starting_structure": "a calculated one from the Materials Project"}, "defect_in_r²SCAN": {"supercell_vectors_Å": [[10.935, 0.0, 0.0], [5.467, -6.963, -7.274], [5.467, 6.963, -7.274]], "the_16_nearest_atoms_from_the_guest_by_charge_Å": {"+2, not settled": [["N", 0.22, 0.99, -1.66], ["N", -0.59, -1.48, 1.14], ["N", -1.2, 1.33, 0.85], ["N", 1.7, 0.55, 0.87], ["N", 1.59, -1.26, -1.76], ["C", -0.55, -2.64, 0.72], ["Si", 1.67, 0.36, -2.34], ["Si", 1.71, 0.3, 2.59], ["Si", -1.13, 1.78, -2.37], ["Si", -2.72, 1.65, 0.08], ["Si", -1.0, 1.66, 2.53], ["Si", 2.75, 1.67, 0.06], ["N", -2.55, 1.22, -1.58], ["N", 0.18, 0.68, 3.29], ["N", 2.94, 1.24, -1.6], ["C", 2.0, -2.42, -1.95]], "+1": [["N", 0.24, 1.02, -1.65], ["N", -0.61, -1.43, 1.2], ["N", 1.71, 0.57, 0.86], ["N", -1.17, 1.38, 0.85], ["N", 1.6, -1.25, -1.78], ["C", -0.58, -2.59, 0.78], ["Si", 1.69, 0.38, -2.34], ["Si", 1.73, 0.31, 2.58], ["Si", -2.7, 1.67, 0.09], ["Si", -0.99, 1.67, 2.53], ["Si", -1.1, 1.83, -2.37], ["Si", 2.77, 1.68, 0.06], ["N", -2.53, 1.29, -1.58], ["N", 0.21, 0.7, 3.29], ["N", 2.96, 1.26, -1.6], ["C", 2.02, -2.4, -1.97]], "0": [["N", 1.69, 0.63, 0.86], ["N", -1.18, 1.38, 0.86], ["N", 0.25, 1.12, -1.65], ["N", -0.47, -1.42, 1.35], ["N", 1.6, -1.19, -1.78], ["C", -0.55, -2.54, 0.86], ["Si", 1.66, 0.47, -2.32], ["Si", 1.72, 0.36, 2.56], ["Si", -2.68, 1.71, 0.1], ["Si", -0.99, 1.69, 2.52], ["Si", -1.07, 1.89, -2.35], ["Si", 2.76, 1.71, 0.06], ["N", -2.53, 1.36, -1.58], ["N", 0.22, 0.76, 3.3], ["N", 2.98, 1.3, -1.6], ["C", 2.04, -2.33, -1.97]], "-1": [["N", 0.28, 1.13, -1.63], ["N", -0.4, -1.39, 1.43], ["N", -1.16, 1.45, 0.88], ["N", 1.8, 0.67, 0.91], ["C", -0.48, -2.5, 0.93], ["N", 1.72, -1.14, -1.83], ["Si", 1.71, 0.54, -2.28], ["Si", 1.8, 0.42, 2.57], ["Si", -2.63, 1.77, 0.13], ["Si", -1.02, 1.93, -2.32], ["Si", -0.93, 1.74, 2.52], ["N", -2.5, 1.45, -1.56], ["Si", 2.83, 1.74, 0.13], ["N", 0.29, 0.84, 3.33], ["N", 3.04, 1.37, -1.56], ["N", -0.55, -3.61, 0.45]], "-2": [["N", 0.35, 0.88, -1.87], ["N", -0.59, -1.42, 1.46], ["N", 1.86, 0.76, 0.76], ["N", -1.07, 1.74, 0.76], ["C", -0.48, -2.47, 0.87], ["Si", 1.88, 0.55, 2.42], ["Si", 1.85, 0.55, -2.47], ["Si", -2.54, 1.91, -0.01], ["Si", -0.89, 1.88, 2.41], ["Si", -0.85, 1.87, -2.44], ["N", -2.39, 1.54, -1.7], ["N", 0.38, 0.98, 3.18], ["N", 2.29, -1.1, -2.28], ["Si", 2.91, 1.8, -0.02], ["N", -0.33, -3.55, 0.28], ["N", 2.26, -1.04, 2.92]], "-3": [["N", 0.3, 0.99, -1.82], ["N", -0.61, -1.22, 1.64], ["N", 1.8, 1.03, 0.83], ["C", -0.47, -2.18, 0.91], ["N", -1.16, 2.32, 0.87], ["Si", 1.83, 0.76, -2.41], ["Si", 1.79, 0.85, 2.46], ["Si", -0.85, 2.07, -2.33], ["N", -0.35, -3.26, 0.29], ["N", -2.41, 1.83, -1.61], ["Si", -2.58, 2.27, 0.07], ["N", 2.4, -0.86, -2.35], ["Si", -0.96, 2.25, 2.49], ["N", 0.3, 1.3, 3.24], ["Si", 2.85, 2.05, 0.06], ["N", 2.18, -0.75, 3.0]], "-4": [["N", 1.45, 0.37, 1.42], ["N", -0.44, -0.1, -2.07], ["Si", 1.34, -0.02, -1.84], ["N", -1.39, -1.69, 1.16], ["N", -1.54, 1.5, 1.37], ["Si", -1.35, 1.31, -1.92], ["Si", 2.46, 1.33, 0.55], ["N", 2.66, 1.0, -1.13], ["C", -1.1, -2.84, 1.0], ["N", 2.06, -1.62, -1.94], ["N", -2.87, 1.12, -1.12], ["Si", 1.39, 0.13, 3.04], ["N", -0.76, 2.9, -1.54], ["Si", -2.98, 1.52, 0.58], ["Si", -1.36, 1.47, 3.0], ["N", 2.08, 3.01, 0.74]]}}}, "notes": {"on all the methods": ["Charges from +2 to −4 were calculated, in a supercell of 84 atoms whose images lie 10.9 Å apart. There, at one mean-value k-point, away from Γ, VASP relaxed 144 defect structures with PBEsol, and then, with r²SCAN, the best at each charge that the defect held. A relaxation stops, often at its first step in the second functional, once it is predicted to gain under 4 meV more in the first or 8 meV in the second (16 after its first step), and that gain is counted. One that runs out of steps may have up to 50 meV left. The size correction (after Kumagai and Oba) uses a static permittivity of 5.0 to 8.9 by axis. Of the structures in PBEsol, 84 began from random distortions, at charges of +2, +1, 0, −1, −2, −3 and −4, and one of these came to no usable end. Where PBEsol left other forms near the best there, the lowest few were relaxed in r²SCAN too. Last, twelve in PBEsol began from the best structure of a nearby charge. That stage found no clearly lower state that is counted. Since the first supercell's size can decide between close structures, seven more of them, at charges of +2, −1, −3 and −4, were relaxed in r²SCAN in a larger one too. No clearly lower state came of that.", "Only the nearest neighbours are listed, so longer bonds may be left out.", "Every value leaves out spin–orbit coupling, which in r²SCAN hardly changes the host's gap.", "The host was relaxed with its symmetry kept. On a coarser k-mesh that both codes took, VASP's gap with the supercell's PAW files differs from our DFT code's in HSE06 by +0.001 eV (+0.0%), and in DD-RSH-CAM by +0.026 eV (+0.4%).", "DD-RSH-CAM's share of exact exchange comes from the electronic permittivity in r²SCAN, and wasn't made self-consistent. Fitted to the screening in the random-phase approximation on r²SCAN's bands, its inverse range is 1.31 Å⁻¹.", "The search can still miss a lower structure. In 91 settled defects of a random sample, twelve further random starting structures at each charge that they held lowered the least energy at some Fermi level by over 0.1 eV in 11, in r²SCAN's first supercell. The median of those falls was 0.4 eV (17% of the gap), and the largest 1.9 eV. Counting unstable charges too, 27 of 424 states fell by over 0.1 eV. This record's values include no such further random structures.", "To scale any error here, 0.1 eV is 1.7% of this crystal's gap in HSE06. The tests and other runs of ours that the methods' notes cite mostly used earlier builds of the programs."], "on r²SCAN": ["Aligned by the mean electrostatic potential, HSE06's valence-band top lies 0.61 eV below r²SCAN's, and its conduction-band bottom 0.23 eV above r²SCAN's, whose gap is 4.94 eV with the supercell's settings. Unless it is said below, a deep level stays put while those edges move, so its depth changes by that edge's shift.", "With r²SCAN, VASP also relaxed the states that are stable or nearly so in a larger supercell, of 168 atoms whose images lie 13.9 Å apart, and corrected them likewise. That changed their energies by −0.09 eV at +2, +0.01 eV at +1, +0.02 eV at 0, +0.02 eV at −1, +0.09 eV at −2, +0.20 eV at −3 and +0.19 eV at −4. The results include those changes, while the structures and the relaxation that follows a capture are the first cell's. Any other charge takes the change of the nearest one that was repeated. Counting from the valence-band top, the first cell alone gave (+1/0) at 0.72 eV; (0/−1) at 1.85 eV; (−1/−2) at 3.20 eV; (−2/−3) at 4.59 eV; (−3/−4) at 5.77 eV. Not all of that is settled. A still larger cell might move (+2/+1) and (−2/−3) by up to as much again, either way.", "It isn't clear whether one of its orbitals shifts with a band edge from r²SCAN to HSE06, which leaves its level (+2/+1) unsettled.", "At a charge of −2, with two unpaired electrons and 70% of the atoms' spin on one Pd, it has 4 N at 2.09 to 2.17 Å, where Si had 4 N at 1.69 to 1.73 Å, and lies 0.6 Å off the site, and one N atom has moved 1.3 Å away from the defect's site. At a charge of −3, with one unpaired electron and 78% of the atoms' spin on one Pd, it has 3 N at 2.10 to 2.23 Å and 1 C at 2.41 Å, where Si had 4 N at 1.69 to 1.73 Å (of which 1 N is now 2.73 Å away), and lies 0.9 Å off the site, and one N atom has moved 1.4 Å away from the defect's site. At a charge of −1, with one unpaired electron and 60% of the atoms' spin on one Pd, it has 4 N at 2.01 to 2.13 Å, where Si had 4 N at 1.69 to 1.73 Å, and lies 0.5 Å off the site, and one N atom has moved 1.1 Å off its site. At a charge of 0, it has 4 N at 2.01 Å, where Si had 4 N at 1.69 to 1.73 Å, and lies 0.4 Å off the site, and one N atom has moved 1.0 Å off its site. At a charge of −4, it has 3 N at 2.06 to 2.48 Å and 1 Si at 2.28 Å, where Si had 4 N at 1.69 to 1.73 Å (of which 1 N is now 2.55 Å away), and lies 0.6 Å off the site, and one N atom has moved 1.2 Å away from the defect's site.", "By these energies the crystal can't form from N₂ at 1000 K and 1 bar (−1.03 eV for N), so, of the growths that its competing phases allow, the one that needs the least of that gas is taken, whether or not it is the best. These energies put the crystal 82 meV per atom above its competing phases of other formulas, so it is taken as level with them, which narrows the chemical potentials' range or fixes them.", "At a charge of −2 the defect can capture a hole from the valence-band top, which frees 3.27 eV. The atoms then move, by 4.7 amu^½ Å in mass-weighted distance, and give 0.62 eV to phonons, so the emission peaks at 2.65 eV. Of that relaxation, 0.23 eV is the correction for the cell's size, mostly for the ions' polarisation beyond it. The motion and its forces are only those within the cell. By the forces that set off that motion, the phonons' mean energy is 93 meV. That makes the band 0.57 eV wide at half its height in the cold, and 0.58 eV at 300 K. The two states' parabolas cross 2.8 eV up, which is the classical barrier to capture without light. Any error in HSE06's gap passes into these energies. Stiff modes rule the phonons' mean energy, and far softer ones the atoms' motion, so that Huang–Rhys factor can't be trusted. This isn't the light of a transition within Pd's own d or f shells, which wasn't calculated. The hole is taken from its band's edge, though by this method it first traps itself in this crystal, by 0.30 eV, which would lower the zero-phonon line by as much. In our tests of an earlier version of this method in GaN, emission peaks were 0.15 to 0.9 eV too low, or 4 to 26% of its gap.", "Where Pd has a partly filled d or f shell, its levels are less sure, since r²SCAN misplaces such a shell. That near the conduction-band bottom, and at so high a charge, (−3/−4) may not lie in the gap at all, given the error of the correction for the cell's size.", "The energy at a charge of +2 turns on whether one of its orbitals shifts with a band edge from r²SCAN to HSE06, so neither that nor its levels are settled. Whether a charge more positive than +1 is stable isn't known, since that turns on an energy that this method can't give.", "These numbers aren't settled, and are only for information. With the Fermi level at the valence-band top, the formation energy came out at 4.44 eV at a charge of +2. Counted from the valence-band top, the runs put the level (+2/+1) at 0.01 eV.", "With the Fermi level less than 0.77 eV below the conduction-band bottom its energy is below zero, so it would form until it had pushed the Fermi level back. No growth is in equilibrium with so unstable a crystal. ", "The supercell's shape and volume were held, and the strain around this Pd reaches its images, so the formation energies may be too high or too low.", "The size correction reaches 3.9 eV in the first supercell, so the energy at a charge of −3 and −4 is less sure. The level (−3/−4) lies inside r²SCAN's own conduction band, and would leave the gap if it moved with that edge to HSE06's. By this method, the last electron at a charge of −3 and −4 is bound hardly more deeply, if at all, than one that traps itself in the perfect crystal, which gains 1.38 eV with its self-interaction avoided. So it may belong or pass to the host, and those charges may not be stable. Its structure at a charge of +1 isn't described here, and may differ by bonds that are broken or made. HSE06 often makes so wide a gap too narrow, by a few tenths of an eV or, in the widest, by over 2 eV, so levels may lie further from one edge or both than is given, and one just inside the true gap may be missed. The edges' error also passes into the formation energies of charged states, and of those with a shallow or localised carrier.", "The chemical potentials rest on energies at 0 K in r²SCAN, by our DFT code, of the elements, the host and any competing phases, each relaxed within its symmetry and searched for lower magnetic states in small cells. Those phases were picked from lists of known and predicted crystals by earlier calculations and learned potentials' estimates, so one may have been missed. Unmeasured cells that seem to be only the host with a little of the guest weren't counted."], "on HSE06": ["Our DFT code then relaxed the perfect cell and eleven of the defect's structures in HSE06, on the same lattice. The perfect cell's atoms moved by up to 0.01 Å, which gained 0.07 eV, and the defect's structures were given the same moves beforehand. The valence-band top and the gap of 5.78 eV are HSE06's by our DFT code for the crystal's own cell, whose atoms were relaxed likewise, but on a k-mesh and with its symmetry kept. That widened the gap by 0.01 eV.", "At each structure's end our DFT code searched for a lower electronic state, with the net spin free. The atoms were held in that search, so it can miss a state that is lower only once they have moved. At a charge of +2 the state that counts is that search's, with opposed moments and no net spin, and lies 0.34 eV below the state with no net spin from which the search began, which is part of its gain on relaxing.", "At a charge of 0 the defect was also relaxed from the structure and spin that it has in DD-RSH-CAM, which gave no clearly lower state that it holds tightly. At a charge of −1 the defect was also relaxed from the structure and spin that it has in DD-RSH-CAM, which gave no clearly lower state that it holds tightly.", "With r²SCAN, VASP also relaxed the states that are stable or nearly so in a larger supercell, of 168 atoms whose images lie 13.9 Å apart, and corrected them likewise. That changed their energies by −0.09 eV at +2, +0.01 eV at +1, +0.02 eV at 0, +0.02 eV at −1, +0.09 eV at −2, +0.20 eV at −3 and +0.19 eV at −4. HSE06 wasn't run in that cell, and its energies at those charges are given the same changes. A still larger cell might move a level by up to as much again, either way. Any other charge takes the change of the nearest one that was repeated.", "As the Fermi level rises through the gap, the defect's charge goes from +1 to 0, then −1, then −2, then −3, then −4. (+1/0) lies 0.36 eV above the valence-band top and 5.42 eV below the conduction-band bottom. (0/−1) lies 1.54 eV above the valence-band top and 4.24 eV below the conduction-band bottom. (−1/−2) lies 3.02 eV above the valence-band top and 2.76 eV below the conduction-band bottom. (−2/−3) lies 4.59 eV above the valence-band top and 1.19 eV below the conduction-band bottom. (−3/−4) lies 5.76 eV above the valence-band top and 0.03 eV below the conduction-band bottom.", "Counting from the valence-band top, the study from r²SCAN's energies, in HSE06's gap of 5.77 eV on r²SCAN's structure, has (+2/+1) at 0.01 eV; (+1/0) at 0.74 eV; (0/−1) at 1.85 eV; (−1/−2) at 3.27 eV; (−2/−3) at 4.70 eV; (−3/−4) at 5.77 eV. Not all of that study's levels are settled.", "At a charge of −2, with two unpaired electrons and 65% of the atoms' spin on one Pd, it has 4 N at 2.08 to 2.16 Å, where Si had 4 N at 1.69 to 1.73 Å, and lies 0.6 Å off the site, and one N atom has moved 1.3 Å away from the defect's site. At a charge of −1, with one unpaired electron and 54% of the atoms' spin on one Pd, it has 4 N at 1.99 to 2.10 Å, where Si had 4 N at 1.69 to 1.73 Å, and lies 0.5 Å off the site, and one N atom has moved 1.0 Å off its site. At a charge of −3, with one unpaired electron and 74% of the atoms' spin on one Pd, it has 3 N at 2.09 to 2.23 Å and 1 C at 2.49 Å, where Si had 4 N at 1.69 to 1.73 Å (of which 1 N is now 2.71 Å away), and lies 0.8 Å off the site, and one N atom has moved 1.4 Å away from the defect's site. At a charge of 0, it has 4 N at 1.96 to 1.99 Å, where Si had 4 N at 1.69 to 1.73 Å, and lies 0.4 Å off the site, and one N atom has moved 1.0 Å off its site. At a charge of −4, it has 2 N at 2.05 to 2.11 Å and 1 Si at 2.27 Å, where Si had 4 N at 1.69 to 1.73 Å (of which 2 N are now 2.51 to 2.59 Å away), and lies 0.7 Å off the site, and one N atom has moved 1.1 Å away from the defect's site.", "The defect's own relaxation in HSE06 gained 0.42 eV at +2, 0.06 eV at +1, 0.05 eV at 0, 0.04 eV at −1, 0.02 eV at −2, 0.04 eV at −3 and 0.04 eV at −4.", "At a charge of −2 the defect can capture a hole from the valence-band top, which frees 3.02 eV. The atoms then move, by 4.4 amu^½ Å in mass-weighted distance, and give 0.72 eV to phonons, so the emission peaks at 2.30 eV. Of that relaxation, 0.21 eV is the correction for the cell's size, mostly for the ions' polarisation beyond it. The motion and its forces are only those within the cell. By the forces that set off that motion, the phonons' mean energy is 96 meV. That makes the band 0.62 eV wide at half its height in the cold, and 0.64 eV at 300 K. The two states' parabolas cross 1.8 eV up, which is the classical barrier to capture without light. Any error in HSE06's gap passes into these energies. Stiff modes rule the phonons' mean energy, and far softer ones the atoms' motion, so that Huang–Rhys factor can't be trusted. This isn't the light of a transition within Pd's own d or f shells, which wasn't calculated. This hybrid's light, as it's calculated here, wasn't checked against measurement.", "Where Pd has a partly filled d or f shell, its levels are less sure, since its starting structures and spins come from semilocal functionals, and a hybrid too can misplace such a shell. That near the conduction-band bottom, and at so high a charge, (−3/−4) may not lie in the gap at all, given the error of the correction for the cell's size.", "In the study in r²SCAN, the last electron at a charge of −3 and −4 is bound hardly more deeply, if at all, than one that traps itself in the perfect crystal, which gains 1.38 eV with its self-interaction avoided. So it may belong or pass to the host, and those charges may not be stable. HSE06 often makes so wide a gap too narrow, by a few tenths of an eV or, in the widest, by over 2 eV, so levels may lie further from one edge or both than is given, and one just inside the true gap may be missed.", "The search can miss holes that are trapped on separate anions, and the hybrid was given a further start for them only where its notes say so, on one choice of atoms. So a state with several holes may lie lower than any here, by some tenths of an eV or more, which would move or add levels on the valence band's side."], "on DD-RSH-CAM": ["Our DFT code then relaxed the perfect cell and eleven of the defect's structures in DD-RSH-CAM, on the same lattice. The perfect cell's atoms moved by up to 0.05 Å, which gained 0.36 eV, and the defect's structures were given the same moves beforehand. The valence-band top and the gap of 7.46 eV are DD-RSH-CAM's by our DFT code for the crystal's own cell, whose atoms were relaxed likewise, but on a k-mesh and with its symmetry kept. That widened the gap by 0.04 eV. DD-RSH-CAM's share of exact exchange falls from 100% at short range to 30% at long range, which is the inverse of the crystal's electronic permittivity, and is half way between at 0.4 Å.", "At each structure's end our DFT code searched for a lower electronic state, with the net spin free. The atoms were held in that search, so it can miss a state that is lower only once they have moved. At a charge of +2 the state that counts is that search's, with opposed moments and no net spin, and lies 1.39 eV below the state with no net spin from which the search began, which is part of its gain on relaxing.", "At a charge of 0 the defect was also relaxed from the structure and spin that it has in HSE06, which gave no clearly lower state that it holds tightly. At a charge of −1 the defect was also relaxed from the structure and spin that it has in HSE06, which gave no clearly lower state that it holds tightly.", "With r²SCAN, VASP also relaxed the states that are stable or nearly so in a larger supercell, of 168 atoms whose images lie 13.9 Å apart, and corrected them likewise. That changed their energies by −0.09 eV at +2, +0.01 eV at +1, +0.02 eV at 0, +0.02 eV at −1, +0.09 eV at −2, +0.20 eV at −3 and +0.19 eV at −4. DD-RSH-CAM wasn't run in that cell, and its energies at those charges are given the same changes. A still larger cell might move a level by up to as much again, either way. Any other charge takes the change of the nearest one that was repeated.", "As the Fermi level rises through the gap, the defect's charge goes from +2 to +1, then 0, then −1, then −2, then −3, then −4. (+2/+1) lies 0.84 eV above the valence-band top and 6.62 eV below the conduction-band bottom. (+1/0) lies 1.15 eV above the valence-band top and 6.31 eV below the conduction-band bottom. (0/−1) lies 2.02 eV above the valence-band top and 5.44 eV below the conduction-band bottom. (−1/−2) lies 3.43 eV above the valence-band top and 4.03 eV below the conduction-band bottom. (−2/−3) lies 5.66 eV above the valence-band top and 1.80 eV below the conduction-band bottom. (−3/−4) lies 7.24 eV above the valence-band top and 0.22 eV below the conduction-band bottom.", "Counting from the valence-band top, the study from r²SCAN's energies, in HSE06's gap of 5.8 eV, has (+2/+1) at 0.01 eV; (+1/0) at 0.74 eV; (0/−1) at 1.85 eV; (−1/−2) at 3.27 eV; (−2/−3) at 4.70 eV; (−3/−4) at 5.77 eV. That puts (+2/+1) 5.76 eV, (+1/0) 5.04 eV, (0/−1) 3.92 eV, (−1/−2) 2.50 eV, (−2/−3) 1.08 eV and (−3/−4) 0.00 eV below HSE06's conduction-band bottom. Not all of that study's levels are settled.", "At a charge of −2, with two unpaired electrons and 72% of the atoms' spin on one Pd, it has 4 N at 2.09 to 2.15 Å, where Si had 4 N at 1.69 to 1.73 Å, and lies 0.5 Å off the site, and one N atom has moved 1.3 Å away from the defect's site. At a charge of −1, with one unpaired electron and 58% of the atoms' spin on one Pd, it has 4 N at 1.96 to 2.07 Å, where Si had 4 N at 1.69 to 1.73 Å, and lies 0.5 Å off the site, and one N atom has moved 1.0 Å off its site. At a charge of −3, with one unpaired electron and 81% of the atoms' spin on one Pd, it has 3 N at 2.11 to 2.26 Å, where Si had 4 N at 1.69 to 1.73 Å (of which 1 N is now 2.64 Å away), and lies 0.8 Å off the site, and one N atom has moved 1.4 Å away from the defect's site. At a charge of 0, it has 4 N at 1.94 to 1.98 Å, where Si had 4 N at 1.69 to 1.73 Å, and lies 0.4 Å off the site, and one N atom has moved 1.0 Å off its site. At a charge of −4, it has 2 N at 2.05 to 2.10 Å and 1 Si at 2.25 Å, where Si had 4 N at 1.69 to 1.73 Å (of which 2 N are now 2.59 to 2.62 Å away), and lies 0.7 Å off the site, and 2 N atoms have moved 0.9 to 1.1 Å away from the defect's site.", "The defect's own relaxation in DD-RSH-CAM gained 1.75 eV at +2, 0.26 eV at +1, 0.19 eV at 0, 0.18 eV at −1, 0.11 eV at −2, 0.23 eV at −3 and 0.22 eV at −4.", "At a charge of −1 the defect can capture an electron from the conduction-band bottom, which frees 4.03 eV. The atoms then move, by 3.2 amu^½ Å in mass-weighted distance, and give 0.97 eV to phonons, so the emission peaks at 3.06 eV. Of that relaxation, 0.30 eV is the correction for the cell's size, mostly for the ions' polarisation beyond it. The motion and its forces are only those within the cell. By the forces that set off that motion, the phonons' mean energy is 104 meV. That makes the band 0.75 eV wide at half its height in the cold, and 0.76 eV at 300 K. The two states' parabolas cross 2.4 eV up, which is the classical barrier to capture without light. Any error in DD-RSH-CAM's gap passes into these energies. Stiff modes rule the phonons' mean energy, and far softer ones the atoms' motion, so that Huang–Rhys factor can't be trusted. This isn't the light of a transition within Pd's own d or f shells, which wasn't calculated. This hybrid's light, as it's calculated here, wasn't checked against measurement.", "Where Pd has a partly filled d or f shell, its levels are less sure, since its starting structures and spins come from semilocal functionals, and a hybrid too can misplace such a shell. That near the conduction-band bottom, and at so high a charge, (−3/−4) may not lie in the gap at all, given the error of the correction for the cell's size.", "In the study in r²SCAN, the last hole at a charge of +2 is bound hardly more deeply, if at all, than one that traps itself in the perfect crystal, which gains 0.30 eV with its self-interaction avoided. So it may belong or pass to the host, and that charge may not be stable. In the study in r²SCAN, the last electron at a charge of −3 and −4 is bound hardly more deeply, if at all, than one that traps itself in the perfect crystal, which gains 1.38 eV with its self-interaction avoided. So it may belong or pass to the host, and those charges may not be stable.", "The search can miss holes that are trapped on separate anions, and the hybrid was given a further start for them only where its notes say so, on one choice of atoms. So a state with several holes may lie lower than any here, by some tenths of an eV or more, which would move or add levels on the valence band's side."]}, "run_times": ["HSE06 single point, with a search for lower states, in our DFT code, 2 runs (84 atoms): 262 to 275 s each on 8 vCPUs (AMD EPYC).", "HSE06 relaxation, with a search for lower states, in our DFT code, 12 runs (84 atoms): 236 to 4,930 s each on 8 vCPUs (AMD EPYC, Intel Xeon).", "HSE06 band edges of the host in our DFT code (14 atoms): 15 s on 16 vCPUs (AMD EPYC).", "HSE06 relaxation of the host's own cell in our DFT code (14 atoms): 46 s on 8 vCPUs (Intel Xeon).", "HSE06 band edges of the host in our DFT code (14 atoms): 40 s on 8 vCPUs (AMD EPYC).", "DD-RSH-CAM single point, with a search for lower states, in our DFT code, 2 runs (84 atoms): 283 to 602 s each on 8 vCPUs (AMD EPYC).", "DD-RSH-CAM relaxation, with a search for lower states, in our DFT code, 13 runs (84 atoms): 471 to 7,508 s each on 8 vCPUs (AMD EPYC, Intel Xeon).", "DD-RSH-CAM band edges of the host in our DFT code (14 atoms): 22 s on 16 vCPUs (AMD EPYC).", "DD-RSH-CAM relaxation of the host's own cell in our DFT code (14 atoms): 86 s on 8 vCPUs (AMD EPYC).", "DD-RSH-CAM band edges of the host in our DFT code (14 atoms): 120 s on 8 vCPUs (Intel Xeon).", "HSE06 single point of a reference in our DFT code, 2 runs (1 to 2 atoms): 13 to 34 s each on 8 vCPUs (AMD EPYC, Intel Xeon).", "r²SCAN single point, with a search for lower states, in our DFT code, 8 runs (84 atoms): 35 to 254 s each on 8 vCPUs (AMD EPYC, Intel Xeon).", "r²SCAN single point of a reference in our DFT code, 2 runs (1 to 2 atoms): 3 s each on 8 vCPUs (AMD EPYC).", "G₀W₀ of the host in our DFT code (14 atoms): 20 s on 16 vCPUs (Intel Xeon).", "G₀W₀ of a doped supercell in our DFT code, 2 runs (84 atoms): 86 to 211 s each on 16 vCPUs (AMD EPYC)."]}